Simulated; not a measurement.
{"formula": "Cs(H3PO4)(H2PO4)", "space_group": "P2_1/c", "property": "spin–orbit splittings at the band edges", "method": {"name": "r²SCAN with spin–orbit coupling", "program": "dft", "known_error": "In our tests on 11 semiconductors with no atom heavier than tellurium, r²SCAN's split-off energies were typically 5% under the measured ones (in Carrier and Wei, arXiv:cond-mat/0403409), while its gaps are usually too narrow, and its spin splittings have had only one test against measurement (Sakano et al., arXiv:1205.3005)."}, "notes": ["The bands, and so the gap, were made self-consistent with spin–orbit coupling, with no atom moved.", "The crystal has an inversion, which with time reversal keeps every level twofold, so no band's spins are split.", "Coordinates of k are in the reciprocal axes of the conventional cell.", "The remaining notes are on the crystal's structure and ground state.", "The gap in r²SCAN is typically 20 to 30% too narrow, by our tests."], "caution": "The crystal's structure or ground state is in some doubt; see the notes after the results.", "structure": {"cell": {"a": 10.891, "b": 7.775, "c": 9.516, "beta": 96.22}, "sites": [["Cs", "4e", 0.2332, 0.1794, 0.0516], ["H", "4e", 0.0593, 0.5109, 0.84], ["H", "4e", 0.0968, 0.7335, 0.5241], ["H", "4e", 0.2637, 0.5511, 0.2044], ["H", "4e", 0.4244, 0.703, 0.464], ["H", "4e", 0.4299, 0.5134, 0.8288], ["P", "4e", 0.0722, 0.6875, 0.2409], ["P", "4e", 0.4396, 0.6975, 0.1791], ["O", "4e", 0.0592, 0.1172, 0.3172], ["O", "4e", 0.0609, 0.7026, 0.8702], ["O", "4e", 0.1127, 0.6877, 0.6239], ["O", "4e", 0.1611, 0.5376, 0.2664], ["O", "4e", 0.3472, 0.5489, 0.1501], ["O", "4e", 0.4214, 0.6592, 0.5639], ["O", "4e", 0.4322, 0.7143, 0.8188], ["O", "4e", 0.4301, 0.1167, 0.3344]], "relaxed_in": "r²SCAN", "starting_structure": "a calculated one from the Materials Cloud three-dimensional crystals database, as copied in the data set Massive Atomic Diversity"}, "values": {"r²SCAN_gap_without_the_coupling_eV": 6.32, "r²SCAN_gap_with_the_coupling_eV": 6.32, "valence_top_at": "zone-boundary point k = (0.5, 0.5, −0.5)", "conduction_bottom_at": "Γ", "valence_spin_splitting_meV": 0, "valence_spin_splitting_coefficient_α_eV_Å": 0, "conduction_spin_splitting_meV": 0, "conduction_spin_splitting_coefficient_α_eV_Å": 0}, "ground_state": {"method": "r²SCAN", "program": "dft", "energy_above_hull_meV_per_atom": 0, "magnetic_order": "none"}, "notes_on_the_results": {"notes": ["Without the coupling, neither edge is a threefold level that lies clear of the other bands, so no split-off energy is given.", "The remaining notes are on the crystal's structure and ground state.", "Learned potentials relaxed some other structures of this formula and put them higher, and DFT didn't calculate them, so one may still be lower."]}, "run_times": {"this_property": ["r²SCAN+SOC single point with band energies (64 atoms, 18 k-points, with a search for the band edges over many further k-points): 42 s on 16 vCPUs (AMD EPYC)."]}}